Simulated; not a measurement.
{"formula": "C3H3O3N3", "space_group": "C2/c", "property": "effective masses", "method": {"name": "r²SCAN+rVV10 without spin–orbit coupling or phonons, as the bare bands' conductivity masses, averaged over each edge's carriers at 300 K", "program": "The DFT code and BoltzTraP2 26.3.1"}, "notes": ["A carrier's mass is the harmonic mean over directions.", "The distance to the next band is the least at one k-point, among the states within 0.1 eV of the edge.", "Values are capped at 50 mₑ. A heavier mass is only rough, and the interpolation's noise can make it far too light.", "Coordinates of k are in the reciprocal axes of the conventional cell.", "The remaining notes are on the crystal's structure and ground state.", "In a crystal of molecules, the gap in r²SCAN+rVV10 was typically 35 to 45% narrower than by G₀W₀ in our tests."], "values": {"electron_mass_mₑ": 3.6, "electron_masses_by_direction_mₑ": {"at 10° from c": 2.1, "along b": 4.0, "at 10° from the normal to the bc plane": 11}, "electron_density_of_states_mass_mₑ": 6.8, "effective_density_of_conduction_states_at_300_K_per_cm3": 4.5e+20, "conduction_bottom_at": "near k = (0, 0.58, 0)", "distance_to_the_next_conduction_band_eV": 0.0, "hole_mass_mₑ": 5.2, "hole_masses_by_direction_mₑ": {"along b": 3.1, "along [101]": 4.0, "at 9° from [10−1]": "over 50"}, "hole_density_of_states_mass_mₑ": 13, "effective_density_of_valence_states_at_300_K_per_cm3": 1.2e+21, "valence_top_at": "near k = (0, 0.58, 0)", "distance_to_the_next_valence_band_eV": 0.0}, "structure": {"cell": {"a": 7.588, "b": 6.718, "c": 8.958, "beta": 89.24}, "sites": [["C", "4e", 0, 0.0841, 0.25], ["C", "8f", 0.1001, 0.397, 0.3545], ["H", "4e", 0, 0.6438, 0.25], ["H", "8f", 0.17, 0.1178, 0.4273], ["O", "4e", 0, 0.9026, 0.25], ["O", "8f", 0.1878, 0.4903, 0.4445], ["N", "4e", 0, 0.4913, 0.25], ["N", "8f", 0.095, 0.1934, 0.3501]], "relaxed_in": "r²SCAN+rVV10", "starting_structure": "a measured one from the Crystallography Open Database"}, "ground_state": {"method": "r²SCAN+rVV10", "program": "dft", "energy_above_hull_meV_per_atom": 0, "magnetic_order": "none"}, "notes_on_the_results": {"notes": ["Holes, whose edge lies at a point near k = (0, 0.58, 0): 3.14 mₑ along b, 4.02 along [101] and 130 at 9° from [10−1], with a harmonic mean of 5.22. Their density-of-states mass, with all bands and valleys, is 13.2 mₑ. At the edge's own wavevector, the next band lies 0.02 eV lower. Among the states within 0.1 eV of the edge, that vertical distance falls to zero.", "The remaining notes are on the crystal's structure and ground state.", "Its volume ends 6% smaller than in the measured structure from which it began. The calculation leaves out thermal and zero-point expansion."], "on_the_method": {"known_error": "We have no test on crystals of molecules or on bands as narrow as its electrons' and holes', whose masses depend strongly on the functional, and whose real carriers often hop as small polarons."}}, "run_times": {"this_property": ["r²SCAN+rVV10 single point with band energies, 5 runs (24 atoms, 48 k-points): from 7 s (bands at 67 k-points) to 19 s (bands at 287 k-points) on 16 vCPUs (AMD EPYC), summing to 66 s.", "r²SCAN+rVV10 single point with band energies (24 atoms, 48 k-points, bands at 2 k-points): 8 s on 4 vCPUs (AMD EPYC).", "BoltzTraP2, band interpolation and Boltzmann transport (24 atoms, 8 bands, 581 irreducible k-points): 8 s on 4 vCPUs (AMD EPYC).", "Together these used 19 vCPU-minutes."]}}